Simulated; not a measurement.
{"formula": "In2TeSe2", "space_group": "I4_1md", "property": "point defect", "of": {"defect": "Pm on In's site"}, "method": {"name": "r²SCAN+rVV10 supercell at one k-point, searched from several starting structures in PBEsol, corrected for its size, and set against HSE06's band edges, with the 4f electrons of Pm held in the core, as many as Pm³⁺ has", "program": "VASP 6.6.1, with our DFT code for the band edges and the permittivity, and pydefect 0.10.1 for the correction", "known_error": "This sort of defect wasn't checked systematically, but donors' levels deeper than 0.1 eV were 0.4 eV from measured ones on average, and anion vacancies' 0.6 eV; any level at which the 4f shell of Pm gains or loses an electron is missing, and so is any charge that needs one; formation energies were 0.5 eV off for Schottky and Frenkel pairs, nearly all in halides, and a like calculation of neutral oxygen vacancies was 0.8 eV off."}, "notes": ["Charges from +2 to −4 were calculated, in a supercell of 50 atoms whose images lie 11.4 Å apart. There, at one mean-value k-point, away from Γ, VASP relaxed 27 defect structures with PBEsol, and then, with r²SCAN+rVV10, the best at each charge that the defect held. A relaxation stops, often at its first step in the second functional, once it is predicted to gain under 4 meV more in the first or 8 meV in the second, and that gain is counted. One that runs out of steps may have up to 50 meV left. The size correction (after Kumagai and Oba) uses a static permittivity of 7.5 to 9.4 by axis.", "An electron that might trap itself beside it wasn't sought. Only the nearest neighbours are listed, so longer bonds may be left out.", "The remaining notes are on the crystal's structure and ground state.", "The gap in r²SCAN+rVV10 is typically 20 to 30% too narrow, by our tests.", "With spin–orbit coupling a gap in r²SCAN+rVV10 is usually too narrow, so it needn't be nearer the real one than the gap without."], "caution": "Some of these results are doubtful; see the notes after them.", "structure": {"cell": {"a": 7.698, "c": 11.441}, "sites": [["In", "8b", 0, 0.2301, 0], ["Te", "4a", 0, 0, 0.5944], ["Se", "8b", 0, 0.2458, 0.2265]], "relaxed_in": "r²SCAN+rVV10", "starting_structure": "a calculated one, made by putting other elements into a structure from the Materials Project or the Crystallography Open Database and relaxing it with the learned potential PET-OMat"}, "values": {"stable_charges": null, "transition_levels": null, "formation_energy_with_fermi_level_at_valence_band_top_eV": null, "formation_energy_with_fermi_level_in_mid_gap_eV": null}, "ground_state": {"method": "r²SCAN+rVV10", "program": "our DFT code", "energy_above_hull_meV_per_atom": 9, "magnetic_order": "none"}, "notes_on_the_results": {"notes": ["The band edges are HSE06's, by our DFT code, 2.2 eV apart. Aligned by the mean electrostatic potential, HSE06's valence-band top lies 0.25 eV below r²SCAN+rVV10's, and its conduction-band bottom 0.20 eV above r²SCAN+rVV10's, whose gap is 1.76 eV with the supercell's settings. These values leave out spin–orbit coupling, which narrows the ground state's gap by 0.16 eV. Unless it is said below, a deep level stays put while those edges move, so its depth changes by that edge's shift.", "The defect's levels aren't settled, since at a charge of +2, +1 and −4 the whole cell rearranged. Started from the same rearrangement, the perfect supercell gains nothing that matters in PBEsol, so the rearrangement is the defect's own, and reaches too far for this cell.", "The study goes on without counting those runs of the defect, so none of the numbers below is settled. That leaves no calculated state at a charge of +2 and −4, though one there may be stable. It may lie far lower, so any formation energy below may be far too high, and any charge beyond those that were calculated is a guess. As the Fermi level rises through the gap, the defect's charge goes from +1 to 0, then −2. (+1/0) lies 0.30 eV above the valence-band top and 1.90 eV below the conduction-band bottom: its hole traps itself on a pair of Te that were 4.65 Å apart. That comes from the closed shell's own orbital, counted from the band edge, which avoids the self-interaction that spreads such a carrier. This level moves with that edge, so HSE06's shift is no part of its depth. This study doesn't try the perfect crystal, which may trap a hole as deeply by itself. (0/−2) lies 2.03 eV above the valence-band top and 0.17 eV below the conduction-band bottom. It takes more than one electron at once (negative U), and there the charge −1 lies 0.13 eV higher.", "At a charge of 0, it has 3 Se at 2.81 to 2.90 Å and 1 Te at 3.04 Å, where In had 3 Se at 2.59 to 2.65 Å and 1 Te at 2.74 Å, and lies 0.6 Å off the site. At a charge of −2, it has 3 Se at 2.86 to 3.00 Å and 2 Te at 3.04 to 3.16 Å, where In had 3 Se at 2.59 to 2.65 Å and 1 Te at 2.74 Å, and lies 0.8 Å off the site, and one Te atom has moved 1.1 Å towards the defect's site. At a charge of +1 the defect has the trapped hole. It is shared by two Te, which close from 4.65 to 3.62 Å and hold 45% and 32% of its orbital.", "Formation energy, not settled: 1.70 eV with the Fermi level in mid-gap (1.39 eV at the valence-band top and 1.36 eV at the conduction-band bottom), under the conditions of growth that favour the defect most, with chemical potentials, counted from the elements at 0 K, of −4.57 eV for Pm and −0.64 eV for In, in equilibrium with solid In₂Se₃ (structure by analogy) and solid Pm₃InSe₆ (structure by analogy). These energies put the crystal 9 meV per atom above its competing phases of other formulas, which is within the functional's error, so it is taken as level with them, which narrows the chemical potentials' range or fixes them.", "At a charge of +1 the defect can capture an electron from the conduction-band bottom, which frees 1.90 eV. Its luminescence isn't settled, since its levels aren't, so these numbers are only for information. The atoms then move, by 13.4 amu^½ Å in mass-weighted distance, and give 0.71 eV to phonons, so the emission peaks at 1.19 eV. Of that relaxation, 0.08 eV is the correction for the cell's size, mostly for the ions' polarisation beyond it. The motion and its forces are only those within the cell. By the forces that set off that motion, the phonons' mean energy is 12 meV, and so the Huang–Rhys factor is 59. That makes the band 0.22 eV wide at half its height in the cold, and 0.45 eV at 300 K. The two states' parabolas cross 0.50 eV up, which is the classical barrier to capture without light. Any error in HSE06's gap passes into these energies.", "At a charge of +2, +1, −2 and −4 at least one starting structure didn't settle, or rearranged the whole cell, and is left out. The 4f electrons of Pm are held in the core, so any band edge, level or trapping that they would bring is left out. That near the conduction-band bottom, and at so high a charge, (0/−2) may not lie in the gap at all, given the error of the correction for the cell's size.", "These further numbers aren't settled. States at a charge of +2, +1 and −4 aren't counted, since the whole cell rearranged. If they are counted, then by r²SCAN+rVV10's own states, at +2, +1, 0, −1, −2, −3 and −4, without the trapped one, (+2/0) lies 0.14 eV above the valence-band top, the uncounted state at a charge of +1 misses being stable by 0.14 eV and the uncounted state at a charge of −4 misses being stable by 0.50 eV."]}, "run_times": {"this_property": ["Our DFT code, r²SCAN single point, 2 runs (10 atoms): 5 s (3×3×3 k-mesh) and 22 s (5×5×5 k-mesh) on 4 vCPUs.", "Our DFT code, r²SCAN single point with band energies (10 atoms, 3×3×3 k-mesh, bands at 42 k-points): 10 s on 16 vCPUs (Intel Xeon).", "Our DFT code, r²SCAN single point with band energies, 2 runs (10 atoms): 6 s (3×3×3 k-mesh, bands at 3 k-points) and 13 s (75 k-points, bands at 4 k-points) on 4 vCPUs.", "Our DFT code, HSE06 single point with band energies (10 atoms, 3×3×3 k-mesh, bands at 1 k-point): 40 s on 16 vCPUs (Intel Xeon).", "Our DFT code, r²SCAN DFPT Γ-point phonons, permittivity and Born charges with their ground state (10 atoms, 75 k-points, further k-points of its own for the field's response): 46 s on 16 vCPUs (AMD EPYC).", "pydefect, finite-size charge corrections, 41 runs: 2 to 6 s each on 4 vCPUs, summing to 2.0 min.", "Its runs, timed or not, include those on the perfect crystal, and any on an element, but not those behind its hull of competing phases."]}}